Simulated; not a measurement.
{"material": "amorphous SiO₂/largely crystalline HfO₂ with an oxide layer of Ca", "family": "dipole layers between amorphous silica and largely crystalline hafnia", "design": {"dopant": "Ca", "codopant": null, "share": 50}, "added_cations_1e14_per_cm2": {"Ca": 7.26}, "method": "Learned potentials made this structure. NEP89 quenched the two films, and PET-MAD relaxed them, and then, with every mass set to 25 u, melted the middle of the stack at 5000 K, held it at 3200 K for 4.5 ps, cooled it to 1400 K in 9 ps and then to 100 K, and relaxed it. r²SCAN at 500 eV (PAW, Γ point, dipole correction) then relaxed it for up to 12 steps, towards 0.12 eV/Å. Atoms tagged 0 stayed where the potentials put them, and those tagged 2 moved as one body. The undoped stacks' and crystalline oxides' values were calculated beforehand in the DFT code, with the same PAW files. A threshold shift is the vacuum step of a blank, which is the same stack with a layer of HfO₂, less this stack's.", "check_against_measurements": "This method missed its check: for six elements, differences between mean shifts were 0.32 V off, where 0.25 was allowed and predicting no change gives 0.44. That supports a large change's direction, and not its size. The other quantities are unchecked. No measured shift was compared for Ca.", "limits": "There is no silicon channel, gate metal or fixed charge, and the layer was put at the interface by hand. The potentials have no explicit long-range electrostatics. PET-MAD's energies favour large dipoles more than r²SCAN's do, so it probably exaggerates differences between layers. The slab's free faces can set its gap. The melt's height is fixed by an assumed volume for each oxide, which the added thickness mostly repeats.", "note": "This is one small glass. Its step scatters from glass to glass by 0.6 to 1.2 V, depending on the layer, so only the mean of many is a prediction. A state's shares are as the DFT code divides it among the atoms, and another division would give other shares.", "zero_of_the_shifts": "The blank only adds HfO₂ to HfO₂, which should shift nothing, yet its vacuum step lies 0.26 ± 0.05 V from that of the stack with no layer, for an unknown cause. So the zero of these shifts is unsure by about that much, and those from the blank were mostly more negative than the measured ones.", "threshold_shift_of_all_cells_V": {"mean": -0.842, "standard_error": 0.079, "cells": 128, "mean_from_the_stack_with_no_layer": -0.578}, "r2SCAN": {"vacuum_step_hafnia_less_silica_eV": 0.032, "slab_gap_eV": 3.802, "highest_filled_state_shares": {"O": 0.95, "Si": 0.0, "Hf": 0.04, "Ca": 0.0}, "lowest_empty_state_shares": {"O": 0.58, "Si": 0.06, "Hf": 0.07, "Ca": 0.29}, "threshold_shift_V": -1.557, "largest_force_left_eV_per_angstrom": 0.643, "dopants": {"Ca": {"effective_coordination_number": 4.59, "oxygen_bond_angstrom": 2.312, "share_of_its_oxygens_on_Si": 0.39, "share_of_its_oxygens_on_Hf": 0.68}}, "Si_O_Si_bridges": 44, "oxygens_on_one_Si": 8, "O_O_bonds": 0}, "structure_from_the_learned_potentials": {"cell_angstrom": [10.5, 10.5, 29.0], "elements": "O Si Si O O O Si O O O O Si O Si Si O Si Si O O O Si Si O O O O O O O O O Si O O O Si Si O O O Si O O O O Si O Si O Si O O O O Si O O Si Si O O Si Si O O Si O Si O O O Hf O O Hf O O Hf O O O Hf Hf Hf O O Hf O O Hf O O Hf O O O Hf O O O O O O Hf Hf O O O O O O O O O O O Hf Hf O O O O O O Hf Hf O O Hf O O Hf Hf Hf O O O O Hf O Hf Hf Hf Ca O Ca Ca Ca Ca O Ca O Ca O O O Ca O O", "tags": "1101111001111010111110111011011110010100000000110000011001111100100100001221221122211221221112221111111221112112122212211121221222112222211112211111111111111111", "positions_angstrom": [[1.165, 2.348, 9.886], [1.676, 7.968, 9.519], [0.545, 3.571, 9.012], [0.265, 2.674, 12.417], [0.088, 4.675, 10.095], [8.177, 3.235, 12.318], [4.841, 2.034, 11.806], [4.433, 6.752, 5.425], [5.133, 9.379, 5.921], [7.308, 10.35, 10.17], [4.844, 5.503, 9.649], [10.075, 6.106, 10.61], [1.279, 8.452, 12.855], [8.955, 9.348, 7.061], [4.92, 10.034, 13.402], [5.259, 4.156, 5.481], [0.212, 5.543, 13.612], [0.173, 8.487, 14.064], [1.687, 5.083, 13.9], [5.23, 1.691, 10.248], [10.007, 5.959, 12.208], [8.358, 6.497, 8.315], [2.152, 9.493, 11.967], [5.572, 3.389, 12.302], [3.636, 9.555, 12.563], [4.256, 7.725, 7.862], [8.674, 6.458, 9.9], [0.356, 7.47, 10.271], [6.817, 6.023, 8.239], [5.625, 0.8, 12.615], [10.345, 6.879, 14.532], [9.22, 9.049, 13.605], [6.243, 0.892, 9.322], [9.848, 2.943, 8.038], [9.446, 10.3, 8.275], [4.411, 10.409, 14.866], [4.066, 5.213, 5.859], [0.542, 1.612, 11.2], [5.896, 3.523, 7.891], [5.955, 1.586, 5.966], [10.474, 4.151, 5.748], [6.244, 3.152, 6.345], [1.408, 8.662, 8.098], [2.59, 8.597, 5.858], [10.284, 9.016, 6.136], [8.441, 7.936, 7.635], [6.91, 4.246, 11.931], [9.574, 1.01, 10.689], [6.064, 0.06, 6.579], [7.864, 3.404, 6.159], [1.165, 8.214, 6.565], [2.559, 4.74, 5.411], [1.379, 4.453, 7.914], [7.591, 1.684, 8.762], [3.32, 2.086, 12.134], [1.242, 4.994, 6.363], [0.971, 6.608, 6.394], [2.516, 6.598, 9.439], [9.388, 2.93, 13.352], [8.636, 0.606, 9.423], [6.18, 9.046, 13.661], [6.966, 4.261, 10.276], [9.262, 3.897, 6.823], [3.867, 6.323, 8.652], [2.4, 9.039, 10.447], [5.434, 0.229, 8.079], [4.122, 8.143, 6.264], [1.294, 0.366, 11.873], [6.134, 4.733, 8.952], [9.126, 5.378, 7.465], [7.634, 10.082, 6.422], [3.843, 5.244, 7.458], [3.677, 2.341, 17.707], [5.53, 7.676, 21.772], [5.529, 10.4, 21.579], [0.305, 2.328, 18.439], [9.029, 7.676, 21.771], [7.281, 5.19, 23.533], [0.307, 7.663, 18.414], [7.391, 6.299, 19.838], [9.032, 10.399, 21.579], [0.279, 2.749, 23.583], [9.03, 3.897, 23.16], [8.998, 4.855, 19.413], [5.493, 10.257, 19.456], [3.779, 5.19, 23.534], [9.028, 2.425, 21.771], [5.764, 9.443, 16.102], [3.779, 7.998, 23.586], [7.279, 2.748, 23.589], [8.995, 10.206, 19.459], [0.296, 1.06, 20.014], [2.01, 8.808, 17.945], [9.031, 9.146, 23.162], [0.28, 7.998, 23.585], [0.28, 10.441, 23.536], [9.127, 8.783, 17.812], [2.038, 4.909, 19.449], [3.697, 3.726, 19.443], [1.877, 6.281, 17.858], [7.379, 8.982, 19.665], [6.952, 7.633, 16.016], [5.365, 3.487, 17.546], [0.278, 5.191, 23.534], [2.03, 3.896, 23.16], [7.412, 7.543, 18.217], [5.5, 6.201, 17.947], [9.347, 0.972, 17.882], [7.279, 10.439, 23.536], [3.795, 9.003, 19.702], [0.706, 9.327, 15.303], [9.031, 5.15, 21.576], [7.16, 0.253, 16.137], [2.03, 10.399, 21.579], [5.53, 5.15, 21.577], [5.53, 2.425, 21.773], [7.209, 0.986, 19.778], [5.53, 3.897, 23.16], [7.279, 6.561, 22.06], [0.3, 6.348, 19.943], [9.234, 6.257, 17.856], [0.274, 9.085, 19.798], [2.03, 2.425, 21.771], [7.296, 3.794, 19.413], [3.78, 2.749, 23.586], [3.779, 1.31, 22.062], [5.5, 4.708, 19.315], [7.28, 7.998, 23.587], [2.029, 5.15, 21.577], [2.03, 9.146, 23.161], [0.267, 3.792, 19.857], [4.831, 0.549, 17.599], [0.279, 6.56, 22.059], [5.53, 9.147, 23.162], [0.278, 1.31, 22.06], [2.029, 7.677, 21.769], [3.78, 10.44, 23.537], [1.892, 1.0, 17.956], [3.788, 1.042, 19.922], [2.097, 10.214, 19.524], [4.054, 7.918, 16.213], [7.279, 1.311, 22.062], [3.779, 6.561, 22.059], [3.747, 7.595, 18.235], [7.319, 2.209, 17.699], [3.097, 2.215, 15.838], [7.733, 7.339, 13.846], [5.243, 6.104, 15.793], [7.894, 0.194, 12.753], [2.463, 2.974, 13.895], [9.396, 3.612, 17.662], [0.308, 4.954, 16.503], [9.767, 4.292, 14.23], [2.582, 10.205, 16.134], [6.942, 5.568, 12.809], [1.758, 3.629, 17.744], [5.657, 8.72, 18.038], [9.272, 10.413, 15.918], [3.699, 6.26, 19.861], [9.1, 1.603, 14.17]]}, "structure_after_r2SCAN": {"cell_angstrom": [10.5, 10.5, 29.0], "elements": "O Si Si O O O Si O O O O Si O Si Si O Si Si O O O Si Si O O O O O O O O O Si O O O Si Si O O O Si O O O O Si O Si O Si O O O O Si O O Si Si O O Si Si O O Si O Si O O O Hf O O Hf O O Hf O O O Hf Hf Hf O O Hf O O Hf O O Hf O O O Hf O O O O O O Hf Hf O O O O O O O O O O O Hf Hf O O O O O O Hf Hf O O Hf O O Hf Hf Hf O O O O Hf O Hf Hf Hf Ca O Ca Ca Ca Ca O Ca O Ca O O O Ca O O", "tags": "1101111001111010111110111011011110010100000000110000011001111100100100001221221122211221221112221111111221112112122212211121221222112222211112211111111111111111", "positions_angstrom": [[1.201, 2.38, 9.883], [1.655, 7.978, 9.518], [0.545, 3.571, 9.012], [0.251, 2.788, 12.373], [0.064, 4.678, 10.088], [8.162, 3.25, 12.388], [4.791, 2.038, 11.773], [4.433, 6.752, 5.425], [5.133, 9.379, 5.921], [7.305, 10.312, 10.108], [4.843, 5.497, 9.643], [10.037, 6.108, 10.593], [1.07, 8.501, 12.8], [8.955, 9.348, 7.061], [4.732, 10.03, 13.374], [5.259, 4.156, 5.481], [0.216, 5.692, 13.573], [0.041, 8.607, 14.068], [1.71, 5.283, 13.775], [5.229, 1.684, 10.234], [9.952, 6.046, 12.19], [8.358, 6.497, 8.315], [1.982, 9.537, 11.961], [5.571, 3.357, 12.293], [3.447, 9.562, 12.569], [4.256, 7.725, 7.862], [8.63, 6.44, 9.899], [0.311, 7.448, 10.182], [6.817, 6.023, 8.239], [5.483, 0.771, 12.603], [10.296, 6.983, 14.538], [9.076, 9.134, 13.658], [6.252, 0.874, 9.326], [9.848, 2.943, 8.038], [9.446, 10.3, 8.275], [4.291, 10.437, 14.86], [4.066, 5.213, 5.859], [0.507, 1.684, 11.189], [5.896, 3.523, 7.891], [5.955, 1.586, 5.966], [10.474, 4.151, 5.748], [6.244, 3.152, 6.345], [1.408, 8.662, 8.098], [2.59, 8.597, 5.858], [10.284, 9.016, 6.136], [8.441, 7.936, 7.635], [6.898, 4.228, 11.914], [9.565, 1.121, 10.624], [6.064, 0.06, 6.579], [7.864, 3.404, 6.159], [1.165, 8.214, 6.565], [2.559, 4.74, 5.411], [1.379, 4.453, 7.914], [7.578, 1.689, 8.742], [3.261, 2.16, 12.047], [1.242, 4.994, 6.363], [0.971, 6.608, 6.394], [2.541, 6.636, 9.464], [9.436, 3.047, 13.371], [8.621, 0.612, 9.421], [5.912, 8.939, 13.582], [6.964, 4.218, 10.258], [9.262, 3.897, 6.823], [3.867, 6.323, 8.652], [2.266, 9.114, 10.442], [5.434, 0.229, 8.079], [4.122, 8.143, 6.264], [1.194, 0.44, 11.923], [6.134, 4.733, 8.952], [9.126, 5.378, 7.465], [7.634, 10.082, 6.422], [3.843, 5.244, 7.458], [3.64, 2.746, 17.66], [5.449, 7.989, 21.761], [5.448, 10.712, 21.568], [0.211, 2.656, 18.402], [8.948, 7.988, 21.76], [7.2, 5.502, 23.522], [0.232, 8.003, 18.411], [7.35, 6.641, 19.866], [8.951, 10.712, 21.568], [0.198, 3.062, 23.572], [8.948, 4.21, 23.149], [8.906, 5.173, 19.417], [5.447, 10.643, 19.423], [3.697, 5.503, 23.523], [8.946, 2.738, 21.76], [5.732, 9.327, 15.882], [3.698, 8.311, 23.575], [7.198, 3.061, 23.578], [8.906, 10.536, 19.464], [0.213, 1.377, 19.975], [1.929, 9.162, 17.89], [8.95, 9.459, 23.151], [0.199, 8.311, 23.574], [0.199, 10.753, 23.525], [9.036, 9.116, 17.81], [1.942, 5.225, 19.44], [3.629, 4.057, 19.421], [1.799, 6.623, 17.864], [7.258, 9.318, 19.633], [6.917, 7.635, 15.964], [5.192, 4.087, 17.374], [0.197, 5.503, 23.523], [1.949, 4.209, 23.149], [7.32, 7.85, 18.236], [5.48, 6.644, 18.08], [9.193, 1.309, 17.868], [7.198, 10.752, 23.525], [3.766, 9.357, 19.582], [0.626, 9.466, 15.271], [8.95, 5.462, 21.565], [7.132, 0.157, 15.522], [1.949, 10.711, 21.568], [5.449, 5.463, 21.566], [5.449, 2.738, 21.762], [7.184, 1.328, 19.819], [5.449, 4.209, 23.15], [7.198, 6.874, 22.049], [0.222, 6.656, 19.925], [9.144, 6.594, 17.876], [0.2, 9.402, 19.784], [1.949, 2.737, 21.76], [7.147, 4.161, 19.37], [3.698, 3.062, 23.575], [3.698, 1.622, 22.051], [5.385, 5.112, 19.383], [7.199, 8.31, 23.576], [1.948, 5.462, 21.566], [1.949, 9.458, 23.15], [0.184, 4.099, 19.833], [5.126, 1.312, 17.767], [0.198, 6.873, 22.048], [5.449, 9.459, 23.151], [0.197, 1.623, 22.05], [1.948, 7.989, 21.758], [3.698, 10.753, 23.526], [1.852, 1.351, 17.922], [3.676, 1.348, 19.922], [2.033, 10.554, 19.502], [4.034, 7.956, 16.186], [7.198, 1.623, 22.051], [3.698, 6.874, 22.048], [3.651, 7.898, 18.183], [7.157, 2.584, 17.767], [3.083, 2.464, 15.782], [7.613, 7.381, 13.722], [5.214, 6.01, 15.989], [7.669, 0.408, 13.339], [2.528, 3.212, 13.798], [9.284, 3.954, 17.669], [0.173, 5.308, 16.51], [9.806, 4.432, 14.21], [2.422, 10.57, 16.068], [6.91, 5.58, 12.729], [1.66, 3.98, 17.704], [5.614, 9.183, 17.86], [9.267, 10.618, 16.0], [3.601, 6.588, 19.846], [9.23, 1.791, 14.306]]}, "run_times": ["melt and quench of 2 cells with the learned potential PET-MAD, 64 runs (160 atoms): 2,224 to 5,007 s each on 4 vCPUs (AMD EPYC, Intel Xeon).", "r²SCAN relaxation, 128 runs (160 atoms): 94 to 841 s each on 16 vCPUs (AMD EPYC, Intel Xeon).", "HSE06 single point, 4 runs (160 atoms): 440 to 697 s each on 16 vCPUs (AMD EPYC, Intel Xeon)."]}